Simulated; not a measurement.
{"molecule": "GaMe2(tBu)", "what": "The cross section and rate for the ionisation of (tert-butyl)dimethylgallium by electrons, with its polarisability, in the gas", "formula": "C6H15Ga", "ligands": {"Me": "methyl", "tBu": "tert-butyl"}, "about": "Each species is calculated as one molecule in vacuum, in its lowest form found. Molecules are chosen to fill series, and some have never been made.", "series": ["The ions of MMe2(tBu), in the gas", "The ions of GaMe2X, in the gas", "The ions of GaMeₙ(tBu), in the gas", "The ions of GaMe₃₋ₙ(tBu)ₙ, in the gas"], "method": {"structure": "The lowest form found of the neutral, a singlet, from starts that the learned potential OrbMol-v2 proposed. It was relaxed in ωB97X-D3(BJ), in PySCF.", "cross_section": "The binary-encounter-Bethe (BEB) model of Kim and Rudd (Phys. Rev. A 50, 3954), a formula with no fitted constant, on the binding and kinetic energies of Hartree–Fock orbitals from PySCF 2.15.1. Those are in def2-TZVP. The level with the largest share (100%) of the orbital that ωB97X-D3(BJ)'s ion lacks is moved to ωB97M-V's vertical ionisation energy, as is any that lies above that, and the others keep Hartree–Fock's energies, which are often too deep. The rates depend strongly on those levels, so they're rougher than the peak. It's the total over all the ions that a collision gives, but leaves out excitation followed by autoionisation. Orbitals of like energies are listed together. Atoms beyond Ne have that basis uncontracted, and SBKJC core potentials, after Huo and Kim (Chem. Phys. Lett. 319, 576). Ionisation from those cores is left out.", "on_G₀W₀'s_levels": "The same sum, on ωB97X-D3(BJ)'s orbitals in that basis, with their binding energies from PySCF's G₀W₀ (density-fitted, by analytic continuation), and with no level moved. Each estimates a band of the photoelectron spectrum, without spin–orbit coupling, though beyond about 20 eV a real band often breaks up into satellites. Levels that DFT puts deeper than 40 eV only keep DFT's energies, and are marked so. A level's make-up is Löwdin's, in the free atoms' orbitals.", "dipole_and_polarisability": "ωB97M-V without its VV10 term, in PySCF, with all electrons in x2c-TZVPPall and diffuse functions. The polarisability is the electronic part alone, from the dipole in small static fields."}, "checks_against_measurements": ["On 13 measured peak cross sections of main-group molecules (etchants, CO2 and halides of Si, Ga, Ge and Sn), BEB on Hartree–Fock's levels is off by a mean of 1.54 Å² (20.6%), and it misses the limits that were set beforehand (20% in values, 50% in their differences, and 85% of those with the right sign). Its mean signed error is -9.8%, and its largest is 3.71 Å². Its differences between related molecules are 38% off, and 10 of the 11 that are clearly not zero have the right sign. On those 13, BEB on G₀W₀'s levels is off by 22.7%, and misses the limits too. On 7 more (alcohols, oxides of nitrogen and C2H2), which are too few to judge, the two are off by 12.5% and 20.6%, or 16.1% and 19.5% with a rough value for SiMe4.", "The rates, and the cross sections away from the peak, aren't checked.", "On 240 measured photoelectron bands up to 20 eV, of 50 small closed-shell molecules with no metal (matched in order), G₀W₀ is off by a mean of 0.24 eV (1.6%) and at most 1.0 eV, which passes the limit of 3% that was set beforehand. On 58 measured first bands of closed shells, many with heavy atoms, G₀W₀ is off by a mean of 0.15 eV (1.3%) and at most 0.5 eV, which passes the limit of 3% that was set beforehand. Radicals' aren't checked.", "On 16 measured polarisabilities (of hydrides, halides, three metallocenes and OsO4), ωB97M-V is off by a mean of 0.31 Å³ (3.6%), which passes the limit of 6% that was set beforehand, as do its trends. It had no case like this one, so this counts as unchecked."], "vertical_ionisation_energy_eV": {"ωB97M-V": 8.45, "PBE0-D3(BJ)": 8.23, "r²SCAN-D4": 8.09, "B2GP-PLYP-D3(BJ)": 8.41, "CCSD(T)": 8.55}, "Hartree–Fock_orbitals_[binding_eV,kinetic_eV,electrons]": [[9.3, 36.7, 2, "moved to the ionisation energy"], [10.3, 35.0, 2], [12.5, 34.2, 4], [13.8, 27.8, 4], [14.3, 26.8, 6], [14.6, 25.3, 6], [16.0, 25.7, 4], [16.9, 23.3, 2], [20.0, 35.9, 2], [24.7, 37.6, 4], [25.1, 34.6, 4], [29.0, 48.6, 2], [31.0, 345.2, 10], [122.2, 166.8, 6], [178.2, 88.6, 2], [304.9, 435.9, 12]], "BEB_cross_section_Å²": {"10 eV": 0.284, "12 eV": 0.838, "15 eV": 2.35, "20 eV": 6.86, "30 eV": 13.3, "50 eV": 18.7, "70 eV": 19.8, "100 eV": 19.3, "200 eV": 15.4, "500 eV": 9.14, "1000 eV": 5.61}, "its_peak": {"eV": 74, "Å²": 19.9}, "BEB_rate_coefficient_for_Maxwellian_electrons_m³_per_s": {"kT = 2 eV": {"value": 5e-16, "with_the_methods'_highest_and_lowest_ionisation_energies": [4.8e-16, 5.9e-16]}, "kT = 3 eV": {"value": 3.8e-15, "with_the_methods'_highest_and_lowest_ionisation_energies": [3.7e-15, 4.1e-15]}, "kT = 5 eV": {"value": 2.5e-14, "with_the_methods'_highest_and_lowest_ionisation_energies": [2.5e-14, 2.6e-14]}, "kT = 10 eV": {"value": 1.3e-13, "with_the_methods'_highest_and_lowest_ionisation_energies": [1.3e-13, 1.4e-13]}}, "on_G₀W₀'s_levels": {"G₀W₀_levels_[binding_eV,kinetic_eV,electrons,make-up]": [[8.7, 38.8, 2, "64% C 2p"], [9.8, 37.8, 2, "73% C 2p"], [11.6, 34.9, 4, "74% C 2p, 23% H 1s"], [13.0, 29.0, 4, "56% C 2p, 32% H 1s"], [13.5, 27.9, 6, "60% C 2p, 38% H 1s"], [13.8, 25.8, 6, "59% C 2p, 34% H 1s"], [14.9, 26.4, 4, "68% C 2p, 28% H 1s"], [15.6, 24.1, 2, "67% C 2p, 21% H 1s"], [17.9, 38.2, 2, "39% C 2p, 29% C 2s"], [21.7, 50.3, 4, "48% C 2s, 36% H 1s"], [22.1, 36.3, 4, "48% C 2s, 34% H 1s"], [24.9, 322.0, 4, "90% Ga 3d"], [25.2, 76.3, 2, "56% C 2s"], [25.3, 344.6, 6, "97% Ga 3d"], [104.4, 165.6, 6, "100% Ga 3p", "DFT's"], [155.3, 87.9, 2, "99% Ga 3s", "DFT's"], [279.1, 435.5, 12, "99% C 1s", "DFT's"]], "BEB_cross_section_Å²": {"10 eV": 0.245, "12 eV": 0.895, "15 eV": 3.06, "20 eV": 8.19, "30 eV": 15.3, "50 eV": 20.9, "70 eV": 21.9, "100 eV": 21.2, "200 eV": 16.8, "500 eV": 10.0, "1000 eV": 6.16}, "its_peak": {"eV": 72, "Å²": 21.9}, "BEB_rate_coefficient_for_Maxwellian_electrons_m³_per_s": {"kT = 2 eV": 5.6e-16, "kT = 3 eV": 4.5e-15, "kT = 5 eV": 2.9e-14, "kT = 10 eV": 1.5e-13}, "agreement": "Its first level, at 8.70 eV, is 3% above ωB97M-V's vertical ionisation energy. Its peak is 10% above that on Hartree–Fock's levels, and its rate at kT = 3 eV is 17% above theirs."}, "in_ωB97M-V": {"dipole_moment_D": 0.13, "mean_polarisability_Å³": 15.8}, "atoms_in_ωB97X-D3(BJ)_Å": "Ga 0.000 0.000 0.000; C -1.077 1.405 -0.871; H -2.078 1.505 -0.422; H -1.224 1.141 -1.934; H -0.579 2.387 -0.849; C -0.860 -1.568 0.831; H -1.868 -1.759 0.432; H -0.253 -2.481 0.719; H -0.966 -1.387 1.915; C 2.672 -1.053 0.531; C 1.976 0.227 0.054; C 2.477 0.610 -1.345; C 2.273 1.375 1.031; H 3.769 -0.914 0.584; H 2.481 -1.900 -0.149; H 2.328 -1.356 1.534; H 3.568 0.801 -1.337; H 2.296 -0.191 -2.083; H 1.987 1.524 -1.720; H 1.939 1.144 2.058; H 3.361 1.577 1.083; H 1.783 2.315 0.723", "run_times": ["ωB97X-D3(BJ) relaxations of a neutral species, with its vibrations, and its single points in four functionals and with spin–orbit coupling, and its ions at that structure, its Hartree–Fock orbitals and its dipole in small fields, in PySCF (22 atoms): 936 s on 8 vCPUs (AMD EPYC).", "ωB97X-D3(BJ) single points of a neutral and its cation, with the neutral's Hartree–Fock orbitals and G0W0 levels, in PySCF (22 atoms): 227 s on 8 vCPUs (AMD EPYC)."]}